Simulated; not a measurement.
{"formula": "Pt11In5", "space_group": "P2/m", "property": "electric field gradients and quadrupole couplings", "method": {"name": "r²SCAN", "program": "dft", "known_error": "These runs use's own PAW data, which differ from the ground state's."}, "notes": ["The gradients are for atoms at rest. Vzz is the tensor's principal value of largest size. A coupling is the size of eQVzz/h, for the isotope's tabulated quadrupole moment Q (Stone, IAEA, INDC(NDS)-0833, 2021). A site's number counts its element's sites in the structure's order.", "Spin–orbit coupling is left out, which can move the gradients at and beside Pt and In. In our tests it moved some heavy elements' by next to nothing, and Bi's in Bi₂Se₃ by over half."], "caution": "Some of these results are doubtful; see the notes after them.", "values": {"sites": {"Pt1": {"Vzz_1e21_V_per_m2": -12.2, "asymmetry": 0.03, "Vzz_axis": "at 41° to its shortest bond (to Pt)"}, "Pt2": {"Vzz_1e21_V_per_m2": -15.6, "asymmetry": 0.97}, "Pt3": {"Vzz_1e21_V_per_m2": -11.4, "asymmetry": 0.18, "Vzz_axis": "at 46° to its shortest bond (to Pt)"}, "Pt4": {"Vzz_1e21_V_per_m2": -10.1, "asymmetry": 0.86, "Vzz_axis": "at 88° to its shortest bond (to In)"}, "Pt5": {"Vzz_1e21_V_per_m2": -12.9, "asymmetry": 0.29, "Vzz_axis": "at 78° to its shortest bond (to In)"}, "Pt6": {"Vzz_1e21_V_per_m2": -9.76, "asymmetry": 0.18, "Vzz_axis": "along b"}, "Pt7": {"Vzz_1e21_V_per_m2": -12.7, "asymmetry": 0.78, "Vzz_axis": "along b"}, "In1": {"Vzz_1e21_V_per_m2": 10.6, "asymmetry": 0.78, "isotope": "115In", "quadrupole_coupling_size_MHz": 198, "highest_NQR_line_MHz": 31.3}, "In2": {"Vzz_1e21_V_per_m2": 3.53, "asymmetry": 0.41, "isotope": "115In", "quadrupole_coupling_size_MHz": 65.9, "highest_NQR_line_MHz": 10.8}, "In3": {"Vzz_1e21_V_per_m2": 0.9, "asymmetry": 0.3, "isotope": "115In", "quadrupole_coupling_size_MHz": 16.8, "highest_NQR_line_MHz": 2.79}}}, "structure": {"cell": {"a": 5.693, "b": 4.077, "c": 11.4, "beta": 92}, "sites": [["Pt", "1a", 0, 0, 0], ["Pt", "1c", 0, 0, 0.5], ["Pt", "1d", 0.5, 0, 0], ["Pt", "2m", 0.0204, 0, 0.247], ["Pt", "2m", 0.4835, 0, 0.747], ["Pt", "2n", 0.2482, 0.5, 0.8799], ["Pt", "2n", 0.2747, 0.5, 0.3827], ["In", "1g", 0.5, 0, 0.5], ["In", "2n", 0.2126, 0.5, 0.6394], ["In", "2n", 0.257, 0.5, 0.1262]], "relaxed_in": "r²SCAN", "starting_structure": "a calculated one from the Materials Project"}, "ground_state": {"method": "r²SCAN", "program": "dft", "energy_above_hull_meV_per_atom": 18, "magnetic_order": "none"}, "notes_on_the_results": {"notes": ["By Löwdin's projections in the DFT code, Pt2's d orbitals hold 9.11 electrons, and dxy + dx²−y² − (dxz + dyz)/2 − dz² is +0.02, with z along the axis of Vzz; Pt5's d orbitals hold 9.07 electrons, and dxy + dx²−y² − (dxz + dyz)/2 − dz² is +0.03, with z along the axis of Vzz; Pt7's d orbitals hold 9.10 electrons, and dxy + dx²−y² − (dxz + dyz)/2 − dz² is +0.02, with z along the axis of Vzz. These counts move charge from anions to cations, so they compare only between sites with like neighbours, and to about 0.03 electron. A positive imbalance makes Vzz more positive, but uneven p orbitals, which aren't counted, often outweigh it.", "The gradient at Pt1, Pt2, Pt3, Pt4, Pt5, Pt6 and Pt7 is what is left of large parts that cancel.", "At In1, In2 and In3, a coarser mesh of k-points may change the gradient by up to a quarter, or by 0.04 × 10²¹ V/m² where it is small.", "We haven't compared a gradient at Pt1, Pt2, Pt3, Pt4, Pt5, Pt6 and Pt7 with measurement, so the known error doesn't cover it.", "Where the asymmetry is near 1, Vzz's sign and axis say little."]}, "run_times": {"this_property": ["r²SCAN single point with electric field gradients (16 atoms, 704 k-points): 27 s on 16 vCPUs (AMD EPYC).", "r²SCAN single point with electric field gradients on a coarser k-mesh as a check (16 atoms, 360 k-points): 2.8 min on 4 vCPUs (Intel Xeon).", "r²SCAN single point (16 atoms, 360 k-points): 50 s on 16 vCPUs (Intel Xeon).", "Together these used 32 vCPU-minutes."]}}